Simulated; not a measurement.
{"formula": "Ba2Ag6InAl", "space_group": "C2/m", "property": "electric field gradients and quadrupole couplings", "method": {"name": "r²SCAN", "program": "dft", "known_error": "In our tests on 74 crystals, 83 quadrupole couplings of various elements lay typically 10% from the measured ones, and within 25% four times in five, though small ones can be far off."}, "notes": ["The gradients are for atoms at rest. Vzz is the tensor's principal value of largest size. A coupling is the size of eQVzz/h, for the isotope's tabulated quadrupole moment Q (Stone, IAEA, INDC(NDS)-0833, 2021). A site's number counts its element's sites in the structure's order.", "Spin–orbit coupling is left out, which can move the gradients at and beside In. In our tests it moved some heavy elements' by next to nothing, and Bi's in Bi₂Se₃ by over half."], "caution": "Some of these results are doubtful; see the notes after them.", "values": {"sites": {"Ba": {"Vzz_1e21_V_per_m2": 4.94, "asymmetry": 0.47, "isotope": "137Ba", "quadrupole_coupling_size_MHz": 28.2, "highest_NQR_line_MHz": 14.6}, "Ag1": {"Vzz_1e21_V_per_m2": -8.24, "asymmetry": 0.05}, "Ag2": {"Vzz_1e21_V_per_m2": -8.52, "asymmetry": 0.24}, "In": {"Vzz_1e21_V_per_m2": 8.37, "asymmetry": 0.03, "isotope": "115In", "quadrupole_coupling_size_MHz": 156, "highest_NQR_line_MHz": 26.0}, "Al": {"Vzz_1e21_V_per_m2": 2.03, "asymmetry": 0.28, "Vzz_axis": "at 74° to its shortest bond (to Ag)", "isotope": "27Al", "quadrupole_coupling_size_MHz": 7.19, "highest_NQR_line_MHz": 2.13}}}, "structure": {"cell": {"a": 12.873, "b": 6.111, "c": 8.697, "beta": 129.54}, "sites": [["Ba", "4i", 0.2535, 0, 0.8151], ["Ag", "4i", 0.2529, 0, 0.3823], ["Ag", "8j", 0.036, 0.2506, 0.2962], ["In", "2a", 0, 0, 0], ["Al", "2d", 0, 0.5, 0.5]], "relaxed_in": "r²SCAN", "starting_structure": "a calculated one from the Alexandria database"}, "ground_state": {"method": "r²SCAN", "program": "dft", "energy_above_hull_meV_per_atom": 71, "magnetic_order": "none"}, "notes_on_the_results": {"notes": ["By Löwdin's projections, Al's p orbital along the axis of Vzz holds 0.86 electrons, and the two across it 0.98 each on average. These counts move charge from anions to cations, so they compare only between sites with like neighbours, and to about 0.03 electron. In our tests an imbalance of under 0.2 electron followed the gradient poorly.", "At Ba, Ag1, Ag2 and In, a coarser mesh of k-points may change the gradient by up to a quarter, or by 0.04 × 10²¹ V/m² where it is small."]}, "run_times": {"this_property": ["r²SCAN single point with electric field gradients, 2 runs (10 atoms): 28 s (768 k-points) and 46 s (1,512 k-points) on 16 vCPUs (AMD EPYC).", "r²SCAN single point (10 atoms, 360 k-points): 26 s on 16 vCPUs (AMD EPYC).", "Together these used 27 vCPU-minutes."]}}